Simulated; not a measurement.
{"formula": "NaAsSe2", "space_group": "Pbca", "property": "formation and cohesive energy", "units": {"formation energy": "eV per atom", "cohesive energy": "eV per atom"}, "notes": ["The measured volume is a single paper's, mostly at room temperature, and other papers' can differ from it by 1 or 2%.", "These energies are for 0 K, without zero-point motion, and without spin–orbit coupling unless their method names it.", "The starting structure is a measured one from the Crystallography Open Database, with 64 atoms in the primitive cell.", "A method without structure_from relaxed the crystal itself. Its time sums all of its runs on this crystal, with any search of magnetic orders. A method with structure_from starts from that ground state, whose runs its time leaves out, and so does one with relaxed_again_from, which then relaxes the crystal by its own method. Runs on elements and free atoms, which many crystals share, are mostly left out too. Machines differ, so like runs' times can differ severalfold. K-points are counted before symmetry."], "calculated": {"the local density approximation": [{"method": "LDA", "program": "our DFT code", "notes": ["Its PAW files were made for PBE, and in tests two programs' LDA formation energies typically differed by 0.01 eV per atom, and by 0.02 in oxides."], "values": {"formation energy": -0.51}, "volume_above_measured_percent": -8.9, "vCPU_hours": 1.6, "longest_run": "Our DFT code, LDA single point with band energies (64 atoms, 16 k-points, bands at 33 k-points): 78 s on 16 vCPUs (AMD EPYC)"}], "GGAs": [{"method": "AM05", "program": "VASP 6.6.1", "values": {"formation energy": -0.524}, "volume_above_measured_percent": 4.2}, {"method": "BLYP", "program": "our DFT code", "values": {"formation energy": -0.587}, "volume_above_measured_percent": 17.7, "vCPU_hours": 2.4, "longest_run": "Our DFT code, BLYP single point (64 atoms, 30 k-points): 2.6 min on 16 vCPUs (Intel Xeon)"}, {"method": "PBE", "program": "VASP 6.6.1", "values": {"formation energy": -0.554}, "volume_above_measured_percent": 7.2}, {"method": "PBE", "program": "our DFT code", "values": {"formation energy": -0.554}, "volume_above_measured_percent": 7.1, "vCPU_hours": 2.2, "longest_run": "Our DFT code, PBE single point with band energies (64 atoms, 8 k-points, bands at 31 k-points): 2.3 min on 16 vCPUs (Intel Xeon)"}, {"method": "PBEsol", "program": "our DFT code", "values": {"formation energy": -0.511}, "volume_above_measured_percent": -2.2, "vCPU_hours": 2.5, "longest_run": "Our DFT code, PBEsol single point with band energies (64 atoms, 8 k-points, bands at 33 k-points): 2.3 min on 16 vCPUs (Intel Xeon)"}, {"method": "PBEsol", "program": "VASP 6.6.1", "values": {"formation energy": -0.51}, "volume_above_measured_percent": -2.1}, {"method": "revPBE", "program": "our DFT code", "values": {"formation energy": -0.529}, "volume_above_measured_percent": 17.4, "vCPU_hours": 2.0, "longest_run": "Our DFT code, revPBE single point with band energies (64 atoms, 8 k-points, bands at 38 k-points): 2.1 min on 16 vCPUs (AMD EPYC)"}, {"method": "RPBE", "program": "our DFT code", "values": {"formation energy": -0.524}, "volume_above_measured_percent": 19.9, "vCPU_hours": 1.6, "longest_run": "Our DFT code, RPBE single point with band energies (64 atoms, 6 k-points, bands at 36 k-points): 86 s on 16 vCPUs (AMD EPYC)"}], "GGAs with dispersion forces": [{"method": "BEEF-vdW", "program": "VASP 6.6.1", "values": {"formation energy": -0.574}, "volume_above_measured_percent": 8.3}, {"method": "optB86b-vdW", "program": "VASP 6.6.1", "values": {"formation energy": -0.546}, "volume_above_measured_percent": -0.8}, {"method": "optB88-vdW", "program": "VASP 6.6.1", "values": {"formation energy": -0.577}, "volume_above_measured_percent": 0.8}, {"method": "PBE+D3", "program": "our DFT code", "values": {"formation energy": -0.539}, "volume_above_measured_percent": -4.8, "vCPU_hours": 1.5, "longest_run": "Our DFT code, PBE+D3 single point with band energies (64 atoms, 8 k-points, bands at 45 k-points): 93 s on 16 vCPUs (AMD EPYC)"}, {"method": "rev-vdW-DF2", "program": "VASP 6.6.1", "values": {"formation energy": -0.54}, "volume_above_measured_percent": -0.3}, {"method": "revPBE+D3", "program": "our DFT code", "caution": "Some of these results are doubtful; see the notes after them.", "values": {"formation energy": -0.538}, "volume_above_measured_percent": -9.6, "vCPU_hours": 2.5, "longest_run": "Our DFT code, revPBE+D3 relaxation (64 atoms, 8 k-points, 13 steps): 3.5 min on 16 vCPUs (Intel Xeon)", "notes_on_the_results": {"notes": ["Its relaxation moved far from the starting structure, so its bonding may differ from the real crystal's."]}}, {"method": "rVV10", "program": "VASP 6.6.1", "values": {"formation energy": -0.545}, "volume_above_measured_percent": 1.4}, {"method": "vdW-DF-cx", "program": "VASP 6.6.1", "values": {"formation energy": -0.524}, "volume_above_measured_percent": -1.0}, {"method": "vdW-DF2", "program": "VASP 6.6.1", "values": {"formation energy": -0.604}, "volume_above_measured_percent": 10.9}, {"method": "vdW-DF3-opt2", "program": "VASP 6.6.1", "values": {"formation energy": -0.533}, "volume_above_measured_percent": -1.7}], "meta-GGAs": [{"method": "LAK", "program": "VASP 6.6.1", "values": {"formation energy": -0.641}, "volume_above_measured_percent": 5.3}, {"method": "MS2", "program": "VASP 6.6.1", "values": {"formation energy": -0.597}, "volume_above_measured_percent": 1.3}, {"method": "OFR2", "program": "VASP 6.6.1", "notes": ["In our tests this functional took one or more elements, which it isn't run on, to energies that seem too low by over 0.1 eV per atom. A compound could do the same."], "values": {"formation energy": -0.569}, "volume_above_measured_percent": -2.4}, {"method": "revTPSS", "program": "VASP 6.6.1", "notes": ["In our tests this functional took one or more elements, which it isn't run on, to energies that seem too low by over 0.1 eV per atom. A compound could do the same."], "values": {"formation energy": -0.586}, "volume_above_measured_percent": 2.3}, {"method": "r²SCAN", "program": "our DFT code", "values": {"formation energy": -0.65, "cohesive energy": 2.9}, "volume_above_measured_percent": 2.7, "vCPU_hours": 2.9, "longest_run": "Our DFT code, r²SCAN relaxation (64 atoms, 8 k-points, 8 steps): 3.4 min on 16 vCPUs (Intel Xeon)", "notes_on_the_results": {"notes": ["Its formation energy is from bcc Na (space group Im-3m), black As (space group Cmce, not its usual form) and trigonal Se (space group P3_121)."]}}, {"method": "r²SCAN", "program": "VASP 6.6.1", "values": {"formation energy": -0.655, "cohesive energy": 2.9}, "volume_above_measured_percent": 2.3, "notes_on_the_results": {"notes": ["Its formation energy is from bcc Na (space group Im-3m), black As (space group Cmce, not its usual form) and trigonal Se (space group P3_121)."]}}, {"method": "r²SCAN+D3", "program": "our DFT code", "values": {"formation energy": -0.654}, "volume_above_measured_percent": -1.9, "vCPU_hours": 2.2, "longest_run": "Our DFT code, r²SCAN+D3 single point (64 atoms, 8 k-points, spin-polarised): 2.1 min on 16 vCPUs (Intel Xeon)"}, {"method": "r²SCAN+D4", "program": "our DFT code", "values": {"formation energy": -0.639}, "volume_above_measured_percent": -0.1, "vCPU_hours": 1.6, "longest_run": "Our DFT code, r²SCAN+D4 single point with band energies (64 atoms, 8 k-points, bands at 44 k-points): 2.0 min on 16 vCPUs (AMD EPYC)"}, {"method": "r²SCAN+rVV10", "program": "our DFT code", "values": {"formation energy": -0.639, "cohesive energy": 3.04}, "volume_above_measured_percent": -1.3, "vCPU_hours": 2.7, "longest_run": "Our DFT code, r²SCAN+rVV10 single point (64 atoms, 30 k-points): 3.2 min on 16 vCPUs (Intel Xeon)"}, {"method": "r²SCAN-L", "program": "VASP 6.6.1", "notes": ["In our tests this functional took one or more elements, which it isn't run on, to energies that seem too low by over 0.1 eV per atom. A compound could do the same."], "values": {"formation energy": -0.631}, "volume_above_measured_percent": 1.8}, {"method": "SCAN", "program": "VASP 6.6.1", "values": {"formation energy": -0.64}, "volume_above_measured_percent": 0.6}], "hybrid functionals": [{"method": "B3LYP", "program": "our DFT code", "values": {"formation energy": -0.642}, "volume_above_measured_percent": 12.7, "vCPU_hours": 16, "longest_run": "Our DFT code, r²SCAN relaxation (64 atoms, 48 k-points, 10 steps): 11 min on 16 vCPUs (Intel Xeon)"}, {"method": "HSE06", "program": "our DFT code", "values": {"formation energy": -0.607}, "volume_above_measured_percent": 5.4, "vCPU_hours": 8.2, "longest_run": "Our DFT code, HSE06 relaxation (64 atoms, 3 k-points, 7 steps): 4.0 min on 32 vCPUs (AMD EPYC)"}, {"method": "HSE06+D3", "program": "our DFT code", "values": {"formation energy": -0.614}, "volume_above_measured_percent": -9.8, "vCPU_hours": 10.0, "longest_run": "Our DFT code, r²SCAN+rVV10 relaxation (64 atoms, 48 k-points, 10 steps): 4.2 min on 16 vCPUs (AMD EPYC)"}, {"method": "HSEsol", "program": "our DFT code", "values": {"formation energy": -0.603}, "volume_above_measured_percent": -0.6, "vCPU_hours": 49, "longest_run": "Our DFT code, HSEsol relaxation (64 atoms, 3 k-points, 6 steps): 38 min on 32 vCPUs (AMD EPYC)"}, {"method": "PBE0", "program": "our DFT code", "values": {"formation energy": -0.614}, "volume_above_measured_percent": 5.1, "vCPU_hours": 9.9, "longest_run": "Our DFT code, r²SCAN relaxation (64 atoms, 48 k-points, 7 steps): 3.7 min on 16 vCPUs (AMD EPYC)"}, {"method": "r²SCAN0", "program": "our DFT code", "values": {"formation energy": -0.677}, "volume_above_measured_percent": 2.4, "vCPU_hours": 10, "longest_run": "Our DFT code, r²SCAN relaxation (64 atoms, 48 k-points, 8 steps): 5.0 min on 16 vCPUs (Intel Xeon)"}, {"method": "r²SCANh", "program": "our DFT code", "values": {"formation energy": -0.661}, "volume_above_measured_percent": 2.7, "vCPU_hours": 9.6, "longest_run": "Our DFT code, r²SCANh relaxation (64 atoms, 3 k-points, 6 steps): 4.5 min on 32 vCPUs (AMD EPYC)"}]}, "without_a_value": [{"methods": ["HSE06 in VASP"], "why": "It gave no result. The cell is over our size limit for HSE06 in VASP, which counts its volume, electrons and k-points."}, {"methods": ["r²SCAN in ABINIT"], "why": "It gave no result. Our own script stopped ABINIT's run of band energies, because its log had been silent for 30 minutes. But ABINIT logs only the first k-point of such a run, so it was probably still working. That is listed as an error, though the stop was ours."}]}